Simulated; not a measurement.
{"formula": "V5IrPt4", "space_group": "P4/mmm", "property": "plasma frequency and Fermi velocity", "method": {"name": "r²SCAN", "program": "The DFT code and BoltzTraP2 26.3.1", "known_error": "In our tests on 28 metals, its plasma frequencies missed the measured ones by 13% in the median and were mostly too high, most of all in the magnets Fe and FeSn, at 1.7 and 2.6 times the measured."}, "notes": ["BoltzTraP2 interpolated the bands from 9738 irreducible k-points. The sums over the Fermi surface are at 300 K, without spin–orbit coupling. The plasma frequency is Drude's, unscreened. All electrons are taken to have one mean free path λ, which isn't calculated. Correlations that make electrons heavier are left out.", "These are the figures of the magnetic order that is given, and can change much with that order.", "The remaining notes are on the crystal's structure and ground state.", "r²SCAN can give a metal moments that are too large, or that the real one lacks, and can choose the wrong order."], "values": {"plasma_frequency_eV": 4.12, "rms_fermi_velocity_1e5_m_per_s": 3.83, "resistivity_times_mean_free_path_1e-16_ohm_m2": 12.1, "lowest_plasma_frequency_eV": 3.42, "highest_plasma_frequency_eV": 4.42, "resistivity_times_mean_free_path_along_best_axis_1e-16_ohm_m2": 10.3, "resistivity_times_mean_free_path_along_worst_axis_1e-16_ohm_m2": 18.9}, "structure": {"cell": {"a": 2.712, "c": 19.181}, "sites": [["V", "1a", 0, 0, 0], ["V", "2g", 0, 0, 0.2019], ["V", "2g", 0, 0, 0.4047], ["Ir", "1d", 0.5, 0.5, 0.5], ["Pt", "2h", 0.5, 0.5, 0.1012], ["Pt", "2h", 0.5, 0.5, 0.302]], "relaxed_in": "r²SCAN", "starting_structure": "a calculated one from the Alexandria database"}, "ground_state": {"method": "r²SCAN", "program": "dft", "energy_above_hull_meV_per_atom": 41, "magnetic_order": "antiferromagnetic"}, "repeats": [{"of": "a sum over the Fermi surface", "report": ["It gave no result. The electrons did not reach self-consistency."]}], "notes_on_the_results": {"notes": ["The plasma frequency is 4.42 eV in the ab plane and 3.42 along c, with a root mean square of 4.12. On their own k-mesh, these sums have 0.62 states per eV and atom at the Fermi level.", "The resistivity times λ is 10.3 × 10⁻¹⁶ Ω m² in the ab plane and 18.9 along c, with a harmonic mean of 12.1."]}, "run_times": {"this_property": ["r²SCAN single point with band energies, 55 runs (20 atoms, 392 k-points, spin-polarised): from 27 s (bands at 44 k-points) to 3.5 min (bands at 335 k-points) on 16 vCPUs (AMD EPYC), summing to 1.9 h.", "BoltzTraP2, band interpolation and Boltzmann transport, 5 runs (20 atoms, 38 bands): from 7 s (44 irreducible k-points) to 22 s (1,296 irreducible k-points) on 4 vCPUs (AMD EPYC), summing to 60 s.", "BoltzTraP2, band interpolation and Boltzmann transport, 2 runs (20 atoms, 38 bands): 87 s (3,575 irreducible k-points) and 11 min (9,738 irreducible k-points) on 32 vCPUs (AMD EPYC).", "Together these used 37 vCPU-hours."]}}